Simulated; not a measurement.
{"formula": "Ag2CdSiTeS3", "space_group": "Cm", "property": "Seebeck coefficient against doping and temperature", "of": {"carriers": "electrons"}, "method": {"name": "Boltzmann equation at a constant relaxation time, on r²SCAN's bands with spin–orbit coupling", "program": "The DFT code and BoltzTraP2 26.3.1", "known_error": "In our tests on 18 doped crystals with gaps under 1 eV in r²SCAN, it missed 76 measured coefficients by 24 μV/K in the median, and nine in ten by under 100."}, "notes": ["BoltzTraP2 interpolated the bands from 358 k-points that symmetry leaves distinct, and misses further points near the edges by about 1 meV.", "Each mass is that of one parabolic band with as many electrons and the same conductivity or Seebeck coefficient. Those are of the electrons alone, and count the undoped crystal's own among them.", "The values without an axis are for grains of all orientations side by side. In so low a symmetry the axes are the conductivity's principal ones, which are found anew at each doping and temperature.", "While one sign of carrier conducts, the coefficient depends on how the relaxation time changes with energy, and not on its length. The second set of values has scattering in proportion to the density of states, which in doped crystals missed measurements by more, nearly always falling short, and sometimes had the wrong sign.", "Doping only moves the Fermi level in the static crystal's bands, which is crude at 10²¹ per cm³. Phonon drag and polarons are left out, and whether the crystal can be so doped or so heated isn't calculated.", "The remaining notes are on the crystal's structure and ground state.", "r²SCAN puts Cu's and Ag's filled d levels too high, so such a compound's gap is typically 0.6 to 1.1 eV too narrow, and can close."], "caution": "Some of these results are doubtful; see the notes after them.", "structure": {"cell": {"a": 8.236, "b": 7.94, "c": 7.135, "beta": 123.92}, "sites": [["Ag", "4b", 0, 0.2085, 0], ["Cd", "2a", 0.4714, 0, 0.4702], ["Si", "2a", 0.9532, 0, 0.4617], ["Te", "2a", 0.3198, 0, 0.7367], ["S", "2a", 0.8454, 0, 0.6725], ["S", "4b", 0.3625, 0.2832, 0.2453]], "relaxed_in": "r²SCAN", "starting_structure": "a calculated one from the Open Quantum Materials Database"}, "values": {"net_doping_per_cm3": [1e+18, 1e+19, 1e+20, 1e+21], "seebeck_coefficient_microvolt_per_K": {"300 K": [-285, -115, -32, null], "600 K": [-377, -190, -63, null], "900 K": [-426, -243, -96, null]}, "seebeck_coefficient_with_scattering_by_density_of_states_microvolt_per_K": {"300 K": [-235, -76, -10, null], "600 K": [-320, -138, -22, null], "900 K": [-370, -182, -37, null]}, "seebeck_coefficient_by_axis_microvolt_per_K": {"best conducting": {"300 K": [-285, -115, -32, null], "600 K": [-377, -190, -63, null], "900 K": [-430, -243, -105, null]}, "second": {"300 K": [-286, -116, -34, null], "600 K": [-379, -193, -68, null], "900 K": [-424, -248, -95, null]}, "third": {"300 K": [-283, -114, -29, null], "600 K": [-374, -187, -58, null], "900 K": [-425, -238, -87, null]}}, "conductivity_over_relaxation_time_1e18_per_ohm_m_s": {"300 K": [0.14, 1.3, 9.9, null], "600 K": [0.13, 1.2, 9.6, null], "900 K": [0.12, 1.1, 9.2, null]}, "conductivity_over_relaxation_time_by_axis_1e18_per_ohm_m_s": {"best conducting": {"300 K": [0.15, 1.4, 11, null], "600 K": [0.14, 1.3, 10, null], "900 K": [0.13, 1.2, 10, null]}, "second": {"300 K": [0.14, 1.3, 10, null], "600 K": [0.13, 1.2, 10, null], "900 K": [0.12, 1.2, 9.9, null]}, "third": {"300 K": [0.13, 1.2, 8.5, null], "600 K": [0.12, 1.1, 8.2, null], "900 K": [0.11, 1.0, 7.8, null]}}, "undoped_seebeck_coefficient_microvolt_per_K": {"600 K": -494, "900 K": -334}, "undoped_seebeck_coefficient_with_scattering_by_density_of_states_microvolt_per_K": {"600 K": -794, "900 K": -527}, "undoped_seebeck_coefficient_by_axis_microvolt_per_K": {"best conducting": {"600 K": -219, "900 K": -134}, "second": {"600 K": -710, "900 K": -486}, "third": {"600 K": -650, "900 K": -458}}, "undoped_conductivity_over_relaxation_time_1e18_per_ohm_m_s": {"600 K": 0.00052, "900 K": 0.021}, "undoped_conductivity_over_relaxation_time_by_axis_1e18_per_ohm_m_s": {"best conducting": {"600 K": 0.00064, "900 K": 0.025}, "second": {"600 K": 0.0005, "900 K": 0.02}, "third": {"600 K": 0.00044, "900 K": 0.017}}, "undoped_carriers_of_each_sign_per_cm3": {"600 K": 3400000000000000.0, "900 K": 1.4e+17}, "fermi_level_above_the_conduction_band_bottom_eV": {"300 K": [-0.02, 0.08, 0.33, null], "600 K": [-0.1, 0.05, 0.32, null], "900 K": [-0.2, 0.0, 0.3, null]}, "conductivity_mass_in_electron_masses": {"300 K": [0.21, 0.22, 0.29, null], "600 K": [0.22, 0.23, 0.29, null], "900 K": [0.24, 0.25, 0.3, null]}, "seebeck_mass_in_electron_masses": {"300 K": [0.19, 0.2, 0.23, null], "600 K": [0.2, 0.2, 0.23, null], "900 K": [0.21, 0.21, 0.25, null]}, "highest_power_factor_over_relaxation_time_1e10_W_per_m_K2_s": {"300 K": 1.7, "600 K": 4.8, "900 K": 9.7}, "doping_at_that_power_factor_per_cm3": {"300 K": 8e+18, "600 K": 2e+19, "900 K": 2e+20}, "seebeck_coefficient_at_that_power_factor_microvolt_per_K": {"300 K": -132, "600 K": -135, "900 K": -73}, "with_a_coefficient_of_at_least_100_microvolt_per_K": {"highest_power_factor_over_relaxation_time_1e10_W_per_m_K2_s": {"900 K": 8.7}, "doping_at_that_power_factor_per_cm3": {"900 K": 5e+19}, "seebeck_coefficient_at_that_power_factor_microvolt_per_K": {"900 K": -128}}, "gap_of_these_bands_eV": 0.95}, "ground_state": {"method": "r²SCAN", "program": "dft", "energy_above_hull_meV_per_atom": 72, "magnetic_order": "none"}, "notes_on_the_results": {"notes": ["The bands have a gap of 0.95 eV, against a gap of 0.96 eV without spin–orbit coupling.", "Within 0.3 eV of their bottom, the conduction bands have minima at Γ (one valley).", "The undoped values hang on the gap, and the coefficient above all on the assumption that electrons and holes have the same relaxation time. At 600 K they hold only for a perfect crystal, since a real one's defects can outnumber so few carriers. At 600 K the coefficient can be tens of μV/K off, since the sums count no state over 18 kT from the Fermi level. At 300 K the gap is too wide for the sums to give them.", "A null Seebeck coefficient at one doping is where the Fermi level would lie over 0.5 eV beyond the gap, which wasn't calculated.", "The highest power factor is sought among the dopings of 10¹⁷ to 10²¹ per cm³ that give the coefficient the carriers' own sign, and leave the Fermi level within 0.5 eV of the gap. At 900 K it is still rising at one of those limits. At 900 K its coefficient is under 100 μV/K in size, so the carriers' own conduction of heat would leave a poor thermoelectric."]}, "run_times": {"this_property": ["r²SCAN+SOC single point with band energies, 4 runs (8 atoms, 100 k-points): from 18 s (bands at 5 k-points) to 78 s (bands at 156 k-points) on 16 vCPUs (Intel Xeon), summing to 3.4 min.", "BoltzTraP2, band interpolation and Boltzmann transport (8 atoms, 10 bands, 358 irreducible k-points): 28 s on 4 vCPUs (AMD EPYC).", "BoltzTraP2, band interpolation and search for valleys (8 atoms, 10 bands, 358 irreducible k-points): 20 s on 4 vCPUs (AMD EPYC).", "Together these used 57 vCPU-minutes."]}}